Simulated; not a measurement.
{"title": "Selective deposition: RuO₄ [ruthenium tetroxide] on a layer of the inhibitor Hacac [acetylacetone (enol)] on bare TiN(100)", "layer": {"each_molecule_binds_by": "Hacac → C₅H₇O₂* + ½ H₂", "molecules_in_the_full_cell": 6, "molecules_per_nm2": 3.4, "note": "The layer is taken as given here, whether or not it would form and last at a process's temperature."}, "notation": "A star marks what is bound to the surface, and an inhibitor's group is written as its formula in square brackets.", "series": [{"series": "Selective deposition: RuO₄ [ruthenium tetroxide] on a layer of Hacac [acetylacetone (enol)] on each surface", "what_changes": "the surface"}, {"series": "Selective deposition: each precursor on a layer of Hacac [acetylacetone (enol)] on bare TiN(100)", "what_changes": "the precursor"}, {"series": "Selective deposition: RuO₄ [ruthenium tetroxide] on a layer of each inhibitor on bare TiN(100)", "what_changes": "the inhibitor"}], "method": {"slab": "The slab was cut from the bulk crystal, with 4 atomic layers. The lowest 2 are held at the bulk's places. Its pattern was then repeated in a wider cell. Learned potentials proposed the layer's packing. For this record DFT relaxed all but the 80 held atoms of the slab's 244 (Ti₈₀C₃₀H₄₂N₈₀O₁₂), in a periodic cell of 13.36 by 13.36 Å at 90° (1.78 nm²) that is 27.5 Å high. Those atoms and that height are the full layer's.", "dft": "Plane-wave PAW DFT, with a cutoff of 540 eV (around which the plane waves fade out), a 2×2 mesh of k-points shifted from Γ by 0.5 and 0.5 of a step, Gaussian smearing of 0.2 eV and a dipole correction. Each gas is one molecule in a box, at the same cutoff. Structures were converged on r²SCAN+rVV10's own forces, to 0.05 eV/Å, or at worst 0.1, unless a doubt says otherwise, by our optimiser, in which a learned potential only chooses the next point. Each energy is then a single point with a search for lower electronic states, magnetic ones included. The values in optB88-vdW and rev-vdW-DF2 are such single points on r²SCAN+rVV10's structures, and not those methods' own minima or saddles.", "search": "The structures were proposed by the potential PET-MAD (PET-MAD-S 1.6, learned from r²SCAN without spin), with D3(BJ) added. For binding, the whole precursor was dropped on the layer from up to 22 starts, and the lowest were briefly annealed with the layer. A reaction's own start counts as bound too, unless the potential's way in to it has a hump that would hinder it. A lower start behind such a hump is noted, or listed as a reaction if it binds by over 1.8 eV. Each search's energies count from the lowest, in DFT, of a few forms of the layer alone, among them any lower one that it had itself made. These reactions were searched, unless a note says otherwise: the sort that is fastest on the clean face and up to two others, at the roomiest places that the layer leaves, and the likeliest of a few sorts of attack on the inhibitor. For each, the precursor was lowered into the layer from up to 22 starts, held with its bonds half made, and annealed. The lowest structures were climbed to saddles, or scanned along those bonds. Where the top was low, the precursor was also drawn back out by stages, to look for a higher point on its way in. DFT then converged the best path's top and its products, but didn't follow the path between them. A saddle has a negative curvature in DFT along the reacting bonds, and may have soft unstable motions besides. Where none was reached, the top is a structure that springs held, without the springs' energy, which can lie above or below the true saddle. Where the way in has a top too, the values are for the one whose free energy at 500 K is estimated to be higher, and each rate takes whichever is higher by its own method and temperature. A second learned potential also annealed some of the best structures, and its structure is used where DFT found that clearly lower. A lower pose or path, or another reaction altogether, may exist.", "warnings": "The optimiser's points go through the program's interface for dynamics, which can warn of a trajectory's energy whenever the search jumps to an unrelated structure. A real change of electronic state at a given structure shows against its single point, and is then listed as a doubt.", "states": "All of these are r²SCAN+rVV10's, unless a key names another method. An atom's number is its place in the cell, and a bonded neighbour is any atom within about 1.3 times the sum of the covalent radii, which at a saddle can be a mere contact. Energies count from the surface before the step, with any arriving gas far away. Atoms' moments are Hirshfeld's. The dipole is the whole cell's, and is positive where its positive end is on top. The room above a site is the mean distance to the inhibitors' nearest heavy atom from points 1.5, 3 and 4.5 Å above it, each counted up to 6 Å. Positions are those of the precursor and the atoms that hold it, with the vacuum along +z.", "rates": "Rates are by transition-state theory, from each named method's energies on r²SCAN+rVV10's structures, with a value for each temperature. The spread is the range of the methods' logarithms. rev-vdW-DF2 and optB88-vdW are close kin, so their agreement shows little. Gases are ideal, with their translation, rigid rotation, symmetry number and spin. Vibrations from the clean face are r²SCAN+rVV10's harmonic ones for the same sort of state without the inhibitor, so they leave out any entropy that crowding takes. Estimated vibrations come from a rule of ours, which turns a gas's rigid motions into soft vibrations and is fitted to calculated ones, so their prefactors are only typical ones. On 919 calculated states, most of them outside that fit, it misses the free energy's thermal part by 12% on average (about 13-fold in a rate at 280 °C), and by far more with bulky ligands, so it's shifted to match a like calculated state where there is one. Every site is taken to cover 0.2 nm², to match the calculated one, to ignore its neighbours and to trap each molecule that strikes it while it's empty. Desorption follows from that by detailed balance. “At once” marks a constant over kT/h, about 10¹³ s⁻¹, where this theory fails and no spread is given. A reaction's rate is how fast an unreacted site is converted for good, if that were its only reaction. A product can fall back until its by-product leaves, or until a further step uses it up, which is assumed to take a second. Only the time that a site spends unreacted is counted, unless a reaction's note says otherwise, so a rate can exceed that step's. The rate includes the wait for a molecule, so it can't exceed the collisions, and methods that all reach that limit may still differ on the barrier. Tunnelling, other conformers and a weakly bound molecule's free gliding are left out, so the spread isn't the whole error. These are single steps on an ideal face, and not rates of growth. An unbonded top on the way in has a loose molecule's estimate, plus 0.14 eV at 500 K, which is the mean excess of six such tops' own vibrations on oxides."}, "known_errors": ["This method's transition states missed our check against measurements: r²SCAN+rVV10 put 18 of 19, mostly of small molecules on silicon and metals, lower against the gas than experiments do, and was off by 0.38 eV on average (76% of their mean size, or 3.7 decades in a rate at 250 °C), and rev-vdW-DF2 by 0.30 eV (59%). A second check judged r²SCAN+rVV10's mean errors by pass marks that we fixed beforehand. Its measurements are mostly of small molecules, and its desorptions mostly of weakly bound ones, near 200 K. The 55 free-energy barriers to desorption from metals were 22% off, mostly too high, which passes, but is no better than guessing one value for all (rev-vdW-DF2 was 30% off, mostly too low, and misses). Without Au and Ag r²SCAN+rVV10's error is 32%, which would miss. The 31 on bare oxides and graphite were 18% off, which passes (rev-vdW-DF2 was 29% off, and misses). The 20 prefactors of desorption were 1.5 decades off, mostly too high, which only just passes, but is no better than guessing one value for all. The 16 free-energy barriers to a first reaction on metals were 26% off, mostly too low, which misses (rev-vdW-DF2 was 26% off, mostly too low, and misses). The 14 free-energy barriers to a layer's decomposition on metals were 51% off, mostly too high, which misses, and is no better than guessing one value for all (rev-vdW-DF2 was 50% off, and misses). The worst was four times too high, in a perfect layer that left its fragments no free site, and 3 more layers gave no value. The 10 chances that a precursor reacts at a collision were 4.2 decades off, too high in 8, which misses, and is no better than guessing one value for all (rev-vdW-DF2 was 4.0 decades off, too high in 8, and misses). About half of those references are our estimates from the dose that saturates a face, whereas the calculation is for its best site. The 12 chances that H₂ or CH₄ reacts at a collision with a metal were 1.6 decades off, too high in 12, which passes (rev-vdW-DF2 was 1.0 decades off, too high in 10, and passes). The 43 full layers' densities were 27% off, which misses. On metals the outcome was right for 42 of 43 molecules that react on heating, and 18 of 27 that leave whole, which misses. Another 5 of its slowest cases hadn't ended. No rate was checked for a precursor of Mo, Ru or Hf, on a native oxide, or for any precursor on a layer.", "The layer is one packing in a small periodic cell, on an ideal slab, and a missing molecule repeats in every cell. A real layer has a range of gaps, and boundaries and dirt, and can spread aside to make room. A co-reactant can also change it, as by hydrolysing a silane's remaining ligands. So these numbers don't say whether a real film grows. No barrier in a layer has been checked against a measurement.", "Forty cases on layers were searched again, from another seed and with twice the effort. In r²SCAN+rVV10, 76 bound states moved by 0.06 eV on average (5% of the binding), and three were lower by 0.2 to 0.9 eV. 126 reactions' tops moved by 0.15 eV (13% of their mean distance from the gas's level): 12 were lower by 0.2 to 1.3 eV, and 14 higher by 0.2 to 1.0. So the fastest rate at 250 °C moved over a hundredfold on 17 of 75 faces. Both searches share their potentials and their rules for sites, and can miss the same path.", "Outside the rates, energies are electronic ones, extrapolated to no smearing, with no zero-point, thermal or entropy terms and no spin–orbit coupling. They hold for this slab and coverage, and the slab's size wasn't varied for this case.", "These are calculated steps on ideal slabs, and no forecast of whether or where a film grows, even where the methods agree. A rule that we built on such steps called 22 of 50 published cases of selective deposition rightly (44%), where always saying “no selectivity” gets 25."], "on_the_full_layer": {"the_layer_alone": {"room_above_the_roomiest_site_Å": 2.5, "work_function_eV": 2.56, "dipole_e_Å": -0.05}, "binding": {"doubts": ["Some of these results are doubtful; see the notes after them."], "value": {"quantity": "adsorption energy of the whole precursor, which is negative where it binds", "eV": {"r²SCAN+rVV10": -1.64, "optB88-vdW": -1.54, "rev-vdW-DF2": -1.37}, "agreement": "The slab's 3 methods with dispersion agree on the sign, and span 0.27 eV, or 16% of r²SCAN+rVV10's value."}, "held_by": "the charge that it has traded with the surface, with no bond or hydrogen bond, going by distances", "shortest_distances_Å": {"its O to an inhibitor's H": 2.19}, "height_of_its_Ru_above_the_undisturbed_layer's_highest_heavy_atom_Å": 2.6, "bader_charge_of_the_bound_molecule_e": -0.79, "notes": ["optB88-vdW's values are less sure, since the program warned of the bound precursor (density in vacuum).", "rev-vdW-DF2's values are less sure, since the program warned of the bound precursor (density in vacuum)."], "notes_on_the_results": {"doubts": ["The whole precursor binds more strongly once it has entered between the inhibitors, which is listed as a reaction.", "The bound precursor is partly or wholly an ion, with no bond to the face or the layer. Such ions repel, so this binding holds only for about one to a cell, and doesn't show that they would fill the sites. No hybrid checked that transfer of charge, which semilocal functionals tend to overstate.", "The program warned of the electronic state or energy of the bound precursor (density in vacuum)."]}}, "reactions": [{"sort": "scission of its Ru–O bond", "equation": "RuO₄ → RuO₃* + O*"}, {"sort": "an attack across one of the inhibitor's π bonds", "equation": "[C₅H₇O₂]* + RuO₄ → [C₅H₇O₂]O₂RuO₂*", "outcome": "DFT converged a saddle, which in the learned potential leads from the whole precursor to the products. On the way in between the inhibitors, the potential found no hump that lay above both its own top of the reaction and a level 1.1 eV under the gas.", "values": [{"quantity": "energy of the saddle, from the layer and the gas apart", "eV": {"r²SCAN+rVV10": -0.6, "optB88-vdW": -0.31, "rev-vdW-DF2": -0.13}, "agreement": "The slab's 3 methods with dispersion agree on the sign, and span 0.47 eV, or 78% of r²SCAN+rVV10's value."}, {"quantity": "barrier, from the bound precursor to the saddle", "eV": {"r²SCAN+rVV10": 1.04, "optB88-vdW": 1.24, "rev-vdW-DF2": 1.23}, "agreement": "The slab's 3 methods with dispersion span 0.20 eV, or 19% of r²SCAN+rVV10's value."}, {"quantity": "reaction energy with all the products on the surface, from the layer and the gas apart", "eV": {"r²SCAN+rVV10": -1.98, "optB88-vdW": -1.56, "rev-vdW-DF2": -1.42}, "agreement": "The slab's 3 methods with dispersion agree on the sign, and span 0.56 eV, or 28% of r²SCAN+rVV10's value."}], "states": [{"state": "the reaction's top", "energy_eV": -0.6, "lengths_Å": {"C232–O246": 1.44, "C234–O247": 1.91}, "height_of_its_Ru_above_the_undisturbed_layer's_highest_heavy_atom_Å": 1.7, "bonded_neighbours_Å": {"C232": "O233 1.37, O246 1.44, C234 1.51, C231 1.53", "C234": "H241 1.08, C235 1.44, C232 1.51", "O246": "C232 1.44, Ru245 1.89", "O247": "Ru245 1.80"}, "bader_charges_e": {"C232": 1.08, "C234": 0.08, "O246": -0.95, "O247": -0.76}, "moments_muB": {"cell": 1.17, "C232": 0.0, "C234": -0.04, "O246": 0.03, "O247": 0.03}, "work_function_eV": 3.94, "dipole_e_Å": -1.43}, {"state": "the products on the surface", "energy_eV": -1.98, "lengths_Å": {"C232–O246": 1.43, "C234–O247": 1.4}, "height_of_its_Ru_above_the_undisturbed_layer's_highest_heavy_atom_Å": 1.6, "bonded_neighbours_Å": {"C232": "O233 1.37, O246 1.43, C231 1.53, C234 1.57", "C234": "H241 1.11, O247 1.40, C235 1.50, C232 1.57", "O246": "C232 1.43, Ru245 1.93", "O247": "C234 1.40, Ru245 1.94"}, "bader_charges_e": {"C232": 1.13, "C234": 0.54, "O246": -1.0, "O247": -1.03}, "moments_muB": {"cell": 0.85, "C232": 0.0, "C234": 0.0, "O246": 0.0, "O247": 0.0}, "work_function_eV": 3.96, "dipole_e_Å": -1.44}]}, {"sort": "the whole precursor's entry between the inhibitors, to bind there", "equation": "RuO₄ → RuO₄*, between the inhibitors"}], "note_on_the_rates": "They have each molecule wait as the bound ion, whose coverage isn't known. For the gas meeting an empty site, which is an upper limit, the fastest has a log10 rate of 4.3 per site per second at 150 °C in r²SCAN+rVV10.", "rates": {"celsius": [150, 250, 350], "gas_pressure_Pa": 10, "log10_collisions_with_a_site_per_second": [4.3, 4.3, 4.2], "the_whole_molecule": {"vibrations": "estimated", "entropy_of_adsorption_J_per_mol_K_at_250_C_and_1_bar": -141, "desorption": {"log10_prefactor_per_second_at_250_C": 15.4, "arrhenius_activation_energy_eV_at_250_C": {"r²SCAN+rVV10": 1.53, "rev-vdW-DF2": 1.25, "optB88-vdW": 1.43}, "log10_rate_constant_per_second": {"r²SCAN+rVV10": [-2.8, 0.7, 3.0], "rev-vdW-DF2": [0.5, 3.3, 5.3], "optB88-vdW": [-1.6, 1.6, 3.8], "spread": [3.3, 2.6, 2.3]}}, "log10_share_of_sites_taken_if_it_did_not_react": {"r²SCAN+rVV10": [0.0, 0.0, 0.0], "rev-vdW-DF2": [0.0, 0.0, -1.1], "optB88-vdW": [0.0, 0.0, -0.1], "spread": [0.0, 0.0, 1.1]}}, "reactions": [{"equation": "RuO₄ → RuO₃* + O*"}, {"equation": "[C₅H₇O₂]* + RuO₄ → [C₅H₇O₂]O₂RuO₂*, where the inhibitor's group is in square brackets", "note": "By r²SCAN+rVV10 at 350 °C its product mostly falls back, so its rate rests on the assumed further step, and would be higher if that is quicker.", "vibrations": "estimated", "over_its_transition_state_from_the_bound_molecule": {"log10_prefactor_per_second_at_250_C": 10.8, "log10_rate_constant_per_second": {"r²SCAN+rVV10": [-1.1, 1.2, 2.7], "rev-vdW-DF2": [-3.4, -0.7, 1.2], "optB88-vdW": [-3.4, -0.7, 1.1], "spread": [2.3, 1.9, 1.6]}}, "log10_rate_per_site_per_second_if_it_were_the_only_reaction": {"r²SCAN+rVV10": [-1.1, 1.1, 1.5], "rev-vdW-DF2": [-3.4, -1.0, -1.9], "optB88-vdW": [-3.4, -1.2, -1.2], "spread": [2.3, 2.3, 3.4]}}, {"equation": "RuO₄ → RuO₄*, between the inhibitors"}]}}, "on_the_layer_with_one_molecule_missing": {"doubts": ["Some of these results are doubtful; see the notes after them."], "the_layer_alone": {"room_above_the_roomiest_site_Å": 2.8, "work_function_eV": 2.59, "dipole_e_Å": -0.07}, "binding": {"notes_on_the_results": {"doubts": ["No sound bound state of the whole precursor was found."]}}, "reactions": [{"sort": "scission of its Ru–O bond", "equation": "RuO₄ → RuO₃* + O*"}], "not_searched": ["No further reaction was searched, since in the learned potential the precursor reacts freely with the face itself."], "rates": {"celsius": [150, 250, 350], "gas_pressure_Pa": 10, "log10_collisions_with_a_site_per_second": [4.3, 4.3, 4.2], "reactions": [{"equation": "RuO₄ → RuO₃* + O*"}]}, "notes_on_the_results": {"doubts": ["The program warned of the electronic state or energy of the layer alone (density in vacuum)."]}}, "run_times": ["annealing of the layer with the learned potential PET-MAD and D3(BJ), 2 runs (230 to 244 atoms): 505 to 510 s each on 16 vCPUs (Intel Xeon).", "search for the precursor's poses on the layer with the learned potential PET-MAD and D3(BJ), 2 runs (235 to 249 atoms): 782 to 1,133 s each on 16 vCPUs (Intel Xeon).", "search for the precursor's reaction in the layer with the learned potential PET-MAD and D3(BJ), 3 runs (235 to 249 atoms): 2,398 to 3,953 s each on 16 vCPUs (AMD EPYC).", "r²SCAN+rVV10 relaxation of a molecule in the DFT code, with the learned potential PET-MAD choosing the steps (5 atoms): 27 s on 8 vCPUs (AMD EPYC).", "r²SCAN+rVV10 single point of a molecule in the DFT code, with a search for lower electronic states (5 atoms): 35 s on 8 vCPUs (AMD EPYC).", "r²SCAN+rVV10 relaxation, with the learned potential PET-MAD choosing the steps, 12 runs (230 to 249 atoms): 103 to 4,686 s each on 16 vCPUs (AMD EPYC, Intel Xeon).", "anneals by molecular dynamics, and relaxations with a learned potential, and not DFT, 7 runs (235 to 249 atoms): 94 to 266 s each on one shared H100.", "r²SCAN+rVV10 single point, with a search for lower electronic states, 12 runs (230 to 249 atoms): 1,186 to 3,975 s each on 16 vCPUs (AMD EPYC, Intel Xeon).", "r²SCAN+rVV10 relaxation, with the learned potential PET-MAD choosing the steps, 6 runs (235 to 249 atoms): 805 to 3,449 s each on 32 vCPUs (AMD EPYC, Intel Xeon).", "r²SCAN+rVV10 single point, with a search for lower electronic states, 10 runs (235 to 249 atoms): 406 to 3,303 s each on 32 vCPUs (AMD EPYC, Intel Xeon).", "r²SCAN+rVV10 held relaxation, with the learned potential PET-MAD choosing the steps (249 atoms): 328 s on 16 vCPUs (AMD EPYC).", "r²SCAN+rVV10 held relaxation, with the learned potential PET-MAD choosing the steps (249 atoms): 467 s on 32 vCPUs (AMD EPYC).", "r²SCAN+rVV10 search for a saddle in the DFT code, with the learned potential PET-MAD choosing the steps, 3 runs (235 to 249 atoms): 502 to 5,095 s each on 16 vCPUs (AMD EPYC, Intel Xeon).", "r²SCAN+rVV10 search for a saddle in the DFT code, with the learned potential PET-MAD choosing the steps, 3 runs (235 to 249 atoms): 1,876 to 10,607 s each on 32 vCPUs (AMD EPYC, Intel Xeon).", "rev-vdW-DF2 single point, with a search for lower electronic states, 2 runs (230 to 244 atoms): 321 to 1,302 s each on 16 vCPUs (AMD EPYC, Intel Xeon).", "optB88-vdW single point, with a search for lower electronic states, 2 runs (230 to 244 atoms): 450 to 843 s each on 16 vCPUs (AMD EPYC, Intel Xeon).", "rev-vdW-DF2 single point of a molecule in the DFT code, with a search for lower electronic states (5 atoms): 14 s on 8 vCPUs (AMD EPYC).", "optB88-vdW single point of a molecule in the DFT code, with a search for lower electronic states (5 atoms): 13 s on 8 vCPUs (AMD EPYC).", "rev-vdW-DF2 single point, with a search for lower electronic states, 9 runs (235 to 249 atoms): 391 to 1,585 s each on 32 vCPUs (AMD EPYC, Intel Xeon).", "optB88-vdW single point, with a search for lower electronic states, 9 runs (235 to 249 atoms): 290 to 1,459 s each on 32 vCPUs (AMD EPYC, Intel Xeon)."]}